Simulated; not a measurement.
{"formula": "CoNiB", "space_group": "Fmmm", "property": "magnetocrystalline anisotropy and orbital moments", "method": {"name": "r²SCAN with spin–orbit coupling, in the projected form, by second variation, summed by tetrahedra", "program": "dft", "known_error": "On 20 ferromagnetic metals in our tests, given their measured structures and orders, it had the measured easy direction for 16 and the anisotropy constant within a factor of two for 10, but another order can reverse its sign. r²SCAN has no unique form for spins that can tilt. On 60 random magnets with small cells, in the DFT code but with smearing, older PAW data and coarser k-meshes, the spin–orbit part in its multicollinear form, which we trust less, differed from the projected form's by a median of 21%, and had the other sign for 6. In the projected form, second variation came within 10% of self-consistent runs for 56 of the 58 of those that had both."}, "notes": ["The anisotropy is for 0 K, and includes the dipolar energy. We haven't tested the orbital moments against measurements.", "The remaining notes are on the crystal's structure and ground state.", "r²SCAN puts the magnetic metals Cr, Fe and Co too low in energy beside many of their compounds, so one that has been made can seem unstable, most of all where that element is among its competing phases.", "r²SCAN can give a metal moments that are too large, or that the real one lacks, and can choose the wrong order."], "structure": {"cell": {"a": 4.196, "b": 7.092, "c": 6.925}, "sites": [["Co", "8i", 0, 0, 0.169], ["Ni", "8h", 0, 0.3329, 0], ["B", "8f", 0.25, 0.25, 0.25]], "relaxed_in": "r²SCAN", "starting_structure": "a calculated one, made by putting other elements into a structure from the Materials Project or the Crystallography Open Database and relaxing it with the learned potential PET-OMat"}, "values": {"anisotropy_constant_MJ_per_m3": 0.49, "anisotropy_energy_meV_per_magnetic_atom": 0.078, "easy_axis": "b", "hard_axis": "a", "direction_is_clear_of_the_k_point_error": true, "orbital_moments_μB": {"spins along b": {"Co": 0.058, "Ni": 0.008}, "spins along c": {"Co": 0.035, "Ni": 0.006}}}, "ground_state": {"method": "r²SCAN", "program": "dft", "energy_above_hull_meV_per_atom": 20, "magnetic_order": "antiferromagnetic"}, "notes_on_the_results": {"notes": ["In the calculated order, spins are parallel out to 2.38 Å, and opposed in all of the Co–Co pairs at 3.72 Å and in none at 4.05 Å. The real crystal's pattern can be another.", "Spin–orbit coupling is added to the collinear state by second variation. In r²SCAN the spin moments within atomic spheres are Co ±1.49, Ni ±0.12 μB.", "The easiest direction is b. Spins along c cost 0.078 meV per magnetic atom more, and along a, the hardest, 0.186. The barrier between the first two is K = 0.49 MJ/m³, to within about 0.07 from the k-points and how they are summed.", "In meV per magnetic atom, the energy along c less that along b is made of +0.101 from spin–orbit coupling in second variation with smearing, +0.024 from removing the smearing and −0.046 from the dipolar fields between the atoms (without a sample's shape). Half the change in each element's spin–orbit energy is Co +0.101, Ni +0.000, B +0.000. That splits what two elements cause together equally between them, and would add up to the first part if second order were exact.", "Orbital moments are means over a site's atoms, projected on orthogonalised (Löwdin) atomic orbitals, in second variation, and positive where parallel to the atom's spin.", "The dipolar part is summed over the spin density of the run without spin–orbit coupling. It leaves out each atom's field on itself, taking an atom to be all the points that lie nearest to it.", "In its projected form, r²SCAN sees the spin density only along the direction that is being tested, so a tilt of the spins away from that direction has no exchange field.", "The finest k-mesh has 13,500 points. The directions' energies are summed on it by tetrahedra, which have no smearing but converge more slowly with the k-mesh. The density, the spin and orbital moments and the elements' shares have a Gaussian smearing of 0.1 eV. The PAW data and the cutoff, of 561 eV, are the defaults of the DFT code."]}, "run_times": {"this_property": ["r²SCAN single point (12 atoms, 500 k-points, spin-polarised): 22 s on 4 vCPUs (Intel Xeon).", "NumPy and SciPy, dipolar sum over the spin density: 4 s on 4 vCPUs (Intel Xeon).", "r²SCAN single point with force-theorem magnetic anisotropy, continued from the converged state, 2 runs (12 atoms, 500 k-points, spin-polarised): 6.1 min (4,000-point k-mesh for the non-self-consistent bands) and 17 min (13,500-point k-mesh for the non-self-consistent bands) on 4 vCPUs (Intel Xeon).", "Together these used 94 vCPU-minutes."]}}